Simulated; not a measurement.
{"material": "amorphous SiO₂/largely crystalline HfO₂ with an oxide layer of 75% Ti and 25% Lu", "family": "dipole layers between amorphous silica and largely crystalline hafnia", "design": {"dopant": "Ti", "codopant": "Lu", "share": 25}, "added_cations_1e14_per_cm2": {"Lu": 1.81, "Ti": 5.44}, "method": "Learned potentials made this structure. NEP89 quenched the two films, and PET-MAD relaxed them, and then, with every mass set to 25 u, melted the middle of the stack at 5000 K, held it at 3200 K for 4.5 ps, cooled it to 1400 K in 9 ps and then to 100 K, and relaxed it. r²SCAN at 500 eV (PAW, Γ point, dipole correction) then relaxed it for up to 12 steps, towards 0.12 eV/Å. Atoms tagged 0 stayed where the potentials put them, and those tagged 2 moved as one body. The undoped stacks' and crystalline oxides' values were calculated beforehand in the DFT code, with the same PAW files. A threshold shift is the vacuum step of a blank, which is the same stack with a layer of HfO₂, less this stack's.", "check_against_measurements": "This method missed its check: for six elements, differences between mean shifts were 0.32 V off, where 0.25 was allowed and predicting no change gives 0.44. That supports a large change's direction, and not its size. The other quantities are unchecked. No measured shift was compared for Lu. Measured with Ti alone, in other stacks: about +0.25 V for 1 nm of its oxide (Maeng et al., Applied Physics Letters 96, 082905, 2010).", "limits": "There is no silicon channel, gate metal or fixed charge, and the layer was put at the interface by hand. The potentials have no explicit long-range electrostatics. PET-MAD's energies favour large dipoles more than r²SCAN's do, so it probably exaggerates differences between layers. The slab's free faces can set its gap. The melt's height is fixed by an assumed volume for each oxide, which the added thickness mostly repeats.", "note": "This is one small glass. Its step scatters from glass to glass by 0.6 to 1.2 V, depending on the layer, so only the mean of many is a prediction. A state's shares are as the DFT code divides it among the atoms, and another division would give other shares.", "zero_of_the_shifts": "The blank only adds HfO₂ to HfO₂, which should shift nothing, yet its vacuum step lies 0.26 ± 0.05 V from that of the stack with no layer, for an unknown cause. So the zero of these shifts is unsure by about that much, and those from the blank were mostly more negative than the measured ones. This layer's mean shift is negative from the blank and positive from the stack with no layer, so the calculation doesn't show which way it moves a threshold.", "threshold_shift_of_all_cells_V": {"mean": -0.099, "standard_error": 0.064, "cells": 126, "mean_from_the_stack_with_no_layer": 0.167}, "r2SCAN": {"vacuum_step_hafnia_less_silica_eV": -1.243, "slab_gap_eV": 3.395, "highest_filled_state_shares": {"Si": 0.03, "O": 0.92, "Hf": 0.0, "Lu": 0.03, "Ti": 0.01}, "lowest_empty_state_shares": {"Si": 0.01, "O": 0.22, "Hf": 0.01, "Lu": 0.0, "Ti": 0.76}, "threshold_shift_V": 0.002, "largest_force_left_eV_per_angstrom": 0.082, "dopants": {"Lu": {"effective_coordination_number": 4.36, "oxygen_bond_angstrom": 2.151, "share_of_its_oxygens_on_Si": 0.5, "share_of_its_oxygens_on_Hf": 0.25}, "Ti": {"effective_coordination_number": 4.35, "oxygen_bond_angstrom": 1.869, "share_of_its_oxygens_on_Si": 0.55, "share_of_its_oxygens_on_Hf": 0.23}}, "Si_O_Si_bridges": 39, "oxygens_on_one_Si": 18, "O_O_bonds": 0}, "structure_from_the_learned_potentials": {"cell_angstrom": [10.5, 10.5, 29.0], "elements": "Si Si O O O O Si Si O Si Si Si O O Si O O O O O Si Si Si O Si Si O O Si Si O Si O O O O O Si Si O O O O O O O O O O O Si O Si O O O Si O O O Si O O O O O O O O Si Si O O O O O Hf Hf Hf O O O Hf O O O O O Hf O Hf O Hf O O O O Hf O O Hf O Hf Hf Hf O O Hf Hf O Hf O O O O O Hf O O O O O Hf Hf Hf O Hf O Hf O O O O O O Hf O O O O O Hf O Hf O O Lu Ti Ti O O Lu O Ti O O O Ti Ti O Ti O O O O O O", "tags": "11101110100010000010101010011111000100001110011001001010010111100110010111211111121212222121212112221222111211222212111221212112221111222222112111111111111111111111111", "positions_angstrom": [[2.964, 0.906, 11.94], [7.954, 1.158, 9.326], [2.218, 6.056, 9.979], [2.651, 1.291, 7.342], [2.213, 1.593, 13.203], [9.48, 7.978, 11.827], [4.787, 6.52, 16.173], [8.625, 1.405, 6.233], [7.246, 7.052, 12.918], [2.862, 2.906, 7.273], [1.826, 6.92, 8.626], [10.411, 3.842, 6.183], [5.158, 7.862, 15.306], [6.499, 3.457, 7.506], [7.624, 4.631, 7.55], [4.256, 3.054, 6.352], [7.015, 5.874, 6.727], [8.949, 10.359, 5.81], [7.481, 9.508, 12.43], [7.37, 8.236, 5.685], [8.202, 0.47, 12.255], [3.783, 0.12, 7.38], [2.471, 3.209, 10.174], [3.461, 9.398, 6.349], [7.852, 8.04, 11.784], [7.291, 8.768, 8.891], [8.755, 1.414, 7.876], [3.235, 6.336, 16.58], [10.394, 3.724, 11.529], [7.541, 3.901, 10.333], [0.095, 1.866, 15.276], [3.026, 6.73, 11.314], [2.096, 7.242, 5.48], [6.136, 8.044, 8.001], [7.091, 1.838, 5.747], [4.106, 5.91, 12.287], [9.135, 4.276, 7.096], [0.604, 6.722, 5.967], [6.324, 7.329, 6.537], [3.176, 3.6, 8.731], [0.044, 2.989, 12.969], [7.176, 1.574, 12.964], [7.056, 2.434, 9.75], [7.843, 4.937, 9.114], [9.776, 2.42, 5.601], [7.367, 7.946, 10.267], [1.602, 8.443, 9.256], [1.421, 3.504, 6.766], [3.222, 7.095, 7.803], [8.918, 3.441, 11.038], [3.409, 7.758, 6.324], [8.639, 8.682, 7.932], [4.772, 9.35, 15.953], [4.869, 7.239, 5.816], [3.803, 7.995, 10.66], [10.0, 7.893, 5.702], [8.78, 8.806, 6.283], [2.392, 10.031, 11.278], [7.026, 10.352, 9.139], [6.643, 4.652, 11.369], [3.756, 4.352, 12.755], [2.826, 4.044, 11.497], [0.844, 3.275, 10.265], [5.224, 0.85, 7.156], [3.758, 9.966, 8.841], [9.369, 0.539, 13.356], [3.042, 1.763, 10.554], [0.204, 5.249, 5.346], [0.657, 6.54, 7.584], [2.888, 9.181, 9.978], [5.748, 2.313, 6.634], [8.733, 0.731, 10.732], [2.9, 4.206, 14.136], [3.823, 2.659, 19.783], [7.96, 2.572, 23.648], [1.407, 4.413, 18.165], [7.629, 5.932, 18.001], [5.074, 4.267, 19.47], [5.15, 7.686, 19.401], [3.182, 9.48, 16.234], [8.03, 2.06, 15.767], [2.71, 6.076, 23.642], [9.962, 7.886, 19.512], [10.401, 2.574, 23.591], [9.205, 2.512, 19.058], [7.962, 6.07, 23.643], [2.703, 9.575, 23.646], [10.355, 7.827, 21.634], [9.106, 7.823, 23.221], [0.801, 7.87, 17.974], [6.519, 9.571, 22.121], [9.112, 5.926, 19.463], [9.107, 0.82, 23.223], [0.981, 6.17, 20.011], [7.632, 4.318, 21.831], [7.97, 7.852, 18.602], [1.02, 9.591, 19.964], [3.853, 0.823, 23.221], [5.106, 0.822, 21.636], [7.635, 0.819, 21.835], [2.459, 2.512, 18.245], [5.106, 7.821, 21.634], [3.854, 7.824, 23.218], [3.856, 4.324, 23.223], [10.382, 0.849, 19.557], [6.023, 9.559, 19.944], [1.035, 0.869, 17.92], [1.27, 6.076, 22.115], [7.461, 9.685, 17.895], [6.347, 6.032, 19.962], [6.52, 6.07, 22.12], [7.634, 7.823, 21.833], [5.106, 4.322, 21.638], [10.357, 0.823, 21.635], [5.511, 9.243, 17.428], [10.402, 6.075, 23.588], [2.277, 6.328, 18.374], [4.032, 3.829, 17.635], [3.514, 0.601, 18.469], [2.384, 7.827, 21.827], [2.385, 0.826, 21.829], [3.296, 8.215, 18.874], [6.519, 2.569, 22.121], [7.814, 2.693, 17.589], [1.267, 9.576, 22.116], [1.1, 2.58, 19.971], [5.178, 1.001, 19.556], [10.398, 9.576, 23.59], [1.27, 2.575, 22.118], [2.708, 2.575, 23.647], [5.451, 10.395, 14.92], [9.092, 4.491, 17.299], [6.32, 2.63, 20.074], [6.696, 1.084, 18.124], [5.144, 9.571, 23.588], [9.107, 4.32, 23.218], [5.15, 2.571, 23.595], [5.152, 6.075, 23.594], [7.955, 9.572, 23.654], [2.384, 4.325, 21.831], [6.569, 4.17, 17.994], [10.337, 4.319, 19.404], [10.356, 4.321, 21.633], [2.173, 9.626, 17.948], [0.498, 4.467, 15.154], [5.056, 3.449, 13.032], [8.032, 8.1, 14.767], [9.452, 5.191, 15.399], [9.135, 2.141, 14.303], [1.873, 7.23, 12.352], [4.485, 0.711, 12.506], [6.617, 5.008, 13.368], [5.24, 5.242, 15.274], [5.495, 1.419, 13.807], [9.059, 9.91, 19.228], [9.852, 6.881, 14.373], [8.414, 4.184, 14.264], [1.42, 2.797, 14.455], [4.009, 3.706, 15.774], [5.129, 2.431, 15.372], [0.134, 6.867, 12.673], [7.936, 6.466, 16.064], [10.489, 5.314, 11.852], [3.815, 5.897, 19.574], [8.248, 9.549, 16.183], [5.615, 6.634, 17.599], [2.472, 2.604, 16.1]]}, "structure_after_r2SCAN": {"cell_angstrom": [10.5, 10.5, 29.0], "elements": "Si Si O O O O Si Si O Si Si Si O O Si O O O O O Si Si Si O Si Si O O Si Si O Si O O O O O Si Si O O O O O O O O O O O Si O Si O O O Si O O O Si O O O O O O O O Si Si O O O O O Hf Hf Hf O O O Hf O O O O O Hf O Hf O Hf O O O O Hf O O Hf O Hf Hf Hf O O Hf Hf O Hf O O O O O Hf O O O O O Hf Hf Hf O Hf O Hf O O O O O O Hf O O O O O Hf O Hf O O Lu Ti Ti O O Lu O Ti O O O Ti Ti O Ti O O O O O O", "tags": "11101110100010000010101010011111000100001110011001001010010111100110010111211111121212222121212112221222111211222212111221212112221111222222112111111111111111111111111", "positions_angstrom": [[3.272, 0.862, 11.804], [7.98, 1.149, 9.319], [2.259, 6.023, 9.936], [2.651, 1.291, 7.342], [2.6, 1.575, 13.088], [9.58, 8.028, 11.992], [4.838, 6.795, 15.816], [8.625, 1.405, 6.233], [7.409, 7.096, 12.895], [2.862, 2.906, 7.273], [1.826, 6.92, 8.626], [10.411, 3.842, 6.183], [5.115, 8.125, 14.93], [6.499, 3.457, 7.506], [7.624, 4.631, 7.55], [4.256, 3.054, 6.352], [7.015, 5.874, 6.727], [8.949, 10.359, 5.81], [7.551, 9.565, 12.293], [7.37, 8.236, 5.685], [8.356, 0.49, 12.198], [3.783, 0.12, 7.38], [2.504, 3.12, 10.128], [3.461, 9.398, 6.349], [7.95, 8.08, 11.738], [7.291, 8.768, 8.891], [8.755, 1.414, 7.876], [3.29, 6.672, 16.222], [10.486, 3.648, 11.469], [7.588, 3.894, 10.332], [0.541, 1.478, 15.008], [3.169, 6.707, 11.177], [2.096, 7.242, 5.48], [6.136, 8.044, 8.001], [7.091, 1.838, 5.747], [4.243, 5.872, 12.088], [9.135, 4.276, 7.096], [0.604, 6.722, 5.967], [6.324, 7.329, 6.537], [3.176, 3.6, 8.731], [0.234, 2.865, 12.856], [7.429, 1.673, 12.897], [7.094, 2.426, 9.767], [7.843, 4.937, 9.114], [9.776, 2.42, 5.601], [7.507, 7.9, 10.226], [1.621, 8.424, 9.306], [1.421, 3.504, 6.766], [3.222, 7.095, 7.803], [8.982, 3.472, 11.022], [3.409, 7.758, 6.324], [8.639, 8.682, 7.932], [4.848, 9.573, 15.649], [4.869, 7.239, 5.816], [3.947, 7.939, 10.492], [10.0, 7.893, 5.702], [8.78, 8.806, 6.283], [2.621, 9.956, 11.319], [7.026, 10.352, 9.139], [6.699, 4.641, 11.38], [3.842, 4.38, 12.629], [2.902, 3.951, 11.43], [0.887, 3.172, 10.189], [5.224, 0.85, 7.156], [3.758, 9.966, 8.841], [9.506, 0.411, 13.313], [3.119, 1.678, 10.411], [0.204, 5.249, 5.346], [0.657, 6.54, 7.584], [2.962, 9.135, 9.961], [5.748, 2.313, 6.634], [8.853, 0.746, 10.665], [2.981, 4.313, 14.002], [4.016, 3.033, 19.426], [8.131, 2.954, 23.25], [1.583, 4.762, 17.806], [7.79, 6.284, 17.641], [5.235, 4.667, 19.069], [5.314, 8.078, 18.97], [3.271, 9.81, 15.907], [8.622, 2.106, 15.931], [2.881, 6.459, 23.243], [10.088, 8.279, 19.121], [10.572, 2.957, 23.193], [9.302, 2.885, 18.968], [8.133, 6.453, 23.245], [2.874, 9.958, 23.247], [10.526, 8.21, 21.236], [9.277, 8.206, 22.822], [0.91, 8.242, 17.586], [6.69, 9.954, 21.722], [9.274, 6.338, 19.094], [9.278, 1.203, 22.825], [1.128, 6.541, 19.629], [7.803, 4.701, 21.433], [8.06, 8.225, 18.208], [1.142, 9.955, 19.586], [4.024, 1.205, 22.823], [5.276, 1.204, 21.238], [7.806, 1.202, 21.436], [2.638, 2.857, 17.939], [5.277, 8.203, 21.236], [4.024, 8.207, 22.82], [4.027, 4.706, 22.824], [10.518, 1.224, 19.185], [6.187, 9.928, 19.573], [1.192, 1.265, 17.589], [1.441, 6.459, 21.716], [7.613, 10.022, 17.408], [6.511, 6.406, 19.561], [6.691, 6.453, 21.721], [7.804, 8.205, 21.434], [5.276, 4.704, 21.24], [10.528, 1.205, 21.237], [5.633, 9.456, 17.105], [10.573, 6.458, 23.19], [2.425, 6.706, 18.022], [4.191, 4.186, 17.261], [3.631, 0.91, 18.198], [2.554, 8.209, 21.428], [2.556, 1.208, 21.431], [3.428, 8.576, 18.508], [6.69, 2.951, 21.723], [7.893, 2.973, 17.561], [1.438, 9.958, 21.717], [1.271, 2.948, 19.596], [5.314, 1.327, 19.181], [10.568, 9.958, 23.192], [1.441, 2.957, 21.719], [2.879, 2.958, 23.248], [5.566, 10.675, 14.727], [9.28, 4.727, 17.156], [6.544, 2.986, 19.609], [6.727, 1.346, 17.712], [5.315, 9.954, 23.19], [9.278, 4.702, 22.82], [5.321, 2.954, 23.196], [5.323, 6.458, 23.196], [8.126, 9.954, 23.255], [2.555, 4.707, 21.433], [6.72, 4.549, 17.596], [10.5, 4.704, 19.038], [10.527, 4.703, 21.234], [2.274, 9.987, 17.601], [0.564, 4.066, 15.116], [5.128, 3.491, 13.015], [8.71, 8.196, 14.416], [9.681, 5.11, 15.261], [9.498, 2.042, 14.328], [2.084, 7.266, 12.259], [4.841, 0.809, 12.213], [6.809, 5.075, 13.366], [5.314, 5.491, 14.968], [5.717, 1.608, 13.603], [9.214, 10.3, 18.714], [10.391, 6.72, 14.284], [8.579, 4.159, 14.186], [1.729, 2.657, 14.335], [4.342, 3.811, 15.465], [5.68, 2.692, 15.266], [0.38, 6.808, 12.532], [8.229, 6.6, 15.695], [10.675, 5.246, 11.756], [3.977, 6.268, 19.187], [8.391, 9.691, 15.73], [5.739, 6.914, 17.194], [2.889, 2.583, 15.842]]}, "run_times": ["melt and quench of 2 cells with the learned potential PET-MAD, 64 runs (167 atoms): 2,076 to 5,847 s each on 4 vCPUs (AMD EPYC, Intel Xeon).", "r²SCAN relaxation, 128 runs (167 atoms): 122 to 1,165 s each on 16 vCPUs (AMD EPYC, Intel Xeon).", "HSE06 single point, 4 runs (167 atoms): 754 to 1,381 s each on 16 vCPUs (Intel Xeon)."]}